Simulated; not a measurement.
{"subject": "A step of wet etching: the Ge–O bond of Ge(OH)₃–OGe(OH)₃, attacked in water by H₃PO₄, with 6 further water molecules", "context": "The cluster is a free molecule that stands for one site of GeO₂, with no lattice to hold it. The etchant is met in hot phosphoric acid. Clusters and etchants are crossed systematically, so this needn't be a workable etch, and one step's rate isn't a film's etch rate.", "cluster_smiles": "[OH][Ge]([OH])([OH])[O:2][Ge:1]([OH])([OH])[OH]", "etchant_smiles": "[OH:3]P(O)(O)=O", "numbered_atoms": "1 is the centre, 2 leaves it, and 3 or an atom like it attacks. Protons on N, O, S and halogens are free to move, so the names are of the starting forms.", "total_charge": 0, "method": {"search": "A learned potential (OrbMol-v2), with a correction for the solvent that we fitted to DFT, searched at random for the complexes, intermediates and saddles, with protons passing directly or by way of the other molecules. It kept only paths on which the named etchant breaks the named bond, though a water may bind the centre too, and which leave the cluster's other bonds whole. So an attack by another of the molecules, on another bond or on a capping group may be faster. Most of that search ran on a quicker network that we taught to copy the potential, which then refined the lowest. All structures are closed shells, so no path by way of radicals, or of the solid's own electrons and holes, was searched.", "structures_and_vibrations": "B3LYP-D4 in PySCF, in a C-PCM continuum of water with SMD's radii (but at least 2 Å for metals), then converged the lowest candidates, followed each saddle downhill to both its ends by relaxations in short steps, and gave the vibrations, by differences of its forces. Its basis is def2-SVP on H to F, and def2-TZVP on heavier atoms without the main groups' f functions, with diffuse functions on N, chalcogens and halogens. Every structure, vibration and energy here is from DFT or beyond. ", "energies": "Final energies are single points by PySCF, in the def2-TZVPD basis with density fitting, in SMD's continuum of water at 25 °C, with SMD18's radii for Br and I and at least 2 Å for each metal. Elements past Kr have def2's scalar-relativistic core potentials, and there is no other relativity, no spin–orbit coupling and no counterpoise correction. The second continuum is C-PCM, with 1.2 times the van der Waals radii (1.32 Å for H, and at least 2.4 Å for metals) and no surface tensions. The values in a vacuum are on the same structures. There most ions with two or more negative charges don't bind their last electrons, which only the basis holds in. CCSD(T) is a composite estimate of its basis limit in a vacuum, with ωB97M-V's solvation energy added: Hartree–Fock in quadruple zeta, MP2's correlation extrapolated from triple and quadruple zeta (both by PySCF), and Psi4's DLPNO-CCSD(T) less its local MP2 in triple zeta, with its normal cut-offs, but for a tight one on pairs and looser ones on triples. The bases are jun-cc-pV(n+d)Z for H, B to F and Al to Cl, cc-pwCVnZ for the d block, and aug-cc-pwCVnZ less its highest diffuse shell for the heavier p block, with core potentials from Cu on. The d block's outer cores and the heavier p block's d shells are correlated, and other cores are frozen. On 14 small reactions of ours, the local approximation was 0.014 eV (0.6% of their mean size) from canonical CCSD(T) on average, and at most 0.04 eV (3%), and bound every complex a little too weakly.", "charges_and_bond_orders": "Charges, Wiberg's bond orders (both in intrinsic atomic orbitals) and frontier levels are ωB97M-V's in SMD. Atoms are numbered by their lines in that point's own structure, and angles are in degrees.", "free_energies": "A free energy adds to each method's energy the zero-point and thermal terms of a rigid rotor and harmonic oscillator, with Grimme's free-rotor entropy for soft modes, at 1 mol/L. Each state is the lowest arrangement that was found for it, with no symmetry number or entropy of conformers, so values are for one bond. Changes of conformer and of hydrogen bonds, the moves of protons away from an intermediate's centre or within the reactants' and products' complexes, and a metal's uptake of water are all taken to be fast.", "barriers_and_rates": "The barrier is the largest rise in free energy along the path, from the separate reactants, their complex, or any intermediate that is reached before that rise's top. B3LYP-D4, with estimated thermal terms, judges which minima off the path are so reached. But where such a minimum seemed deep enough to raise the barrier, and its way in lay within about 30 kJ/mol of that top, ωB97M-V at 25 °C settles it for all methods. Every method's barrier is along the path that is lowest by ωB97M-V, which needn't be its own lowest. Rates are Eyring's, with no tunnelling or recrossing. The continuum is that of pure water at 25 °C at every temperature, which is a rough stand-in for a hot or concentrated bath, and its own entropy is counted in the energy. Bringing molecules together costs a gas's entropy here, so a barrier from the separate reactants probably grows too fast with temperature, by roughly 15 kJ/mol in 100 K, and these rates give no reliable activation energy."}, "known_errors": "These calculations missed their check against measurements, in every method. On 31 measured rates of molecules in water, ωB97M-V's barriers are 13 kJ/mol (17%) off on average, which is over a hundredfold in rate. It orders 49 of 53 clearly different pairs of molecules' rates rightly, but its differences are about as far off as the measured ones are large. Against 19 etch rates of Si, Ge and their compounds, each taken as one site's barrier, it's 27 kJ/mol (30%) off, and orders only 16 of 21 clear pairs rightly, so it doesn't predict selectivities. Its 22 activation energies are 30 kJ/mol (51%) too low on average. No molecule tested an oxidation, fluoride's attack on Si, or any bond of Si or Ge but Si–O, and nothing tested HfO₂, ZrO₂, a low-k film or any III–V compound but AlN. In our own tests, three new searches in place of the one, with an earlier and less thorough way of following them up, moved 102 barriers by 4 kJ/mol (6%) on average, 13 of them by over 10, and by at most 26. Converging and vibrating the structures again in a triple-zeta basis on every atom moved 21 smaller cases' barriers by 1.2 kJ/mol (1.4%) on average, and by at most 4. The forces leave out the grid's response. Adding it, on a finer grid, moved 34 structures' free energies by 0.3 kJ/mol on average (0.4% of a typical barrier), and by at most 3.", "separate_reactants": {"about": "The zero of every level is the cluster alone at 1 mol/L, and the etchant together with its waters at 1 mol/L, each in the continuum.", "cluster": {"centre": "Ge6", "centre's_charge": 1.8, "centre's_neighbours": [{"atoms": "Ge6–O5", "group": "O(Ge), which leaves", "length_ang": 1.78, "bond_order": 0.73, "charge": -0.94, "hydrogen_bonds_accepted": 0}, {"atoms": "Ge6–O7", "group": "OH", "length_ang": 1.769, "bond_order": 0.79, "charge": -0.87, "hydrogen_bonds_accepted": 0, "angle_from_the_leaving_atom": 110}, {"atoms": "Ge6–O8", "group": "OH", "length_ang": 1.774, "bond_order": 0.78, "charge": -0.88, "hydrogen_bonds_accepted": 0, "angle_from_the_leaving_atom": 110}, {"atoms": "Ge6–O9", "group": "OH", "length_ang": 1.768, "bond_order": 0.79, "charge": -0.87, "hydrogen_bonds_accepted": 0, "angle_from_the_leaving_atom": 111}], "highest_filled_eV": -11.494, "lowest_empty_eV": 0.254}, "etchant_with_its_waters": {"molecules": "H₃PO₄ + 6 H₂O", "highest_filled_eV": -11.023}}, "mechanism": "associative: the centre takes a new group, and the bond breaks afterwards", "lowest_path_found": [{"point": "the reactants' complex", "molecules": "Ge₂H₆O₇ + H₂PO₄⁻ + H₃O⁺ + 5 H₂O", "free_energy_at_25_C_kJ_per_mol": {"PBE0-D3(BJ)": 6.7, "r²SCAN-D4": 2.2, "LC-ωPBE-D3(BJ)": 15.1, "ωB97M-V in C-PCM": 29.0}, "energy_without_thermal_terms_by_ωB97M-V_kJ_per_mol": -75.7, "centre": "Ge6", "centre's_charge": 1.78, "centre's_neighbours": [{"atoms": "Ge6–O5", "group": "O(Ge), which leaves", "length_ang": 1.771, "bond_order": 0.73, "charge": -0.92, "hydrogen_bonds_accepted": 1}, {"atoms": "Ge6–O7", "group": "OH", "length_ang": 1.786, "bond_order": 0.74, "charge": -0.84, "hydrogen_bonds_accepted": 1, "angle_from_the_leaving_atom": 101}, {"atoms": "Ge6–O8", "group": "OH", "length_ang": 1.759, "bond_order": 0.83, "charge": -0.88, "hydrogen_bonds_accepted": 0, "angle_from_the_leaving_atom": 113}, {"atoms": "Ge6–O9", "group": "OH", "length_ang": 1.772, "bond_order": 0.78, "charge": -0.85, "hydrogen_bonds_accepted": 1, "angle_from_the_leaving_atom": 111}]}, {"point": "saddle 1", "what": "Between the two ends of its descents, Ge6–O14 forms.", "unstable_mode_per_cm": "103i", "that_mode_mostly_changes": ["Ge6–O14"], "free_energy_at_25_C_kJ_per_mol": {"ωB97M-V": 40.5, "PBE0-D3(BJ)": 37.3, "r²SCAN-D4": 32.9, "LC-ωPBE-D3(BJ)": 41.3, "ωB97M-V in C-PCM": 56.8}, "energy_without_thermal_terms_by_ωB97M-V_kJ_per_mol": -50.4, "centre": "Ge6", "centre's_charge": 1.76, "centre's_neighbours": [{"atoms": "Ge6–O5", "group": "O(Ge), which leaves", "length_ang": 1.777, "bond_order": 0.72, "charge": -0.91, "hydrogen_bonds_accepted": 1}, {"atoms": "Ge6–O7", "group": "OH", "length_ang": 1.781, "bond_order": 0.75, "charge": -0.84, "hydrogen_bonds_accepted": 1, "angle_from_the_leaving_atom": 118}, {"atoms": "Ge6–O8", "group": "OH", "length_ang": 1.825, "bond_order": 0.65, "charge": -0.82, "hydrogen_bonds_accepted": 1, "angle_from_the_leaving_atom": 94}, {"atoms": "Ge6–O9", "group": "OH", "length_ang": 1.77, "bond_order": 0.81, "charge": -0.85, "hydrogen_bonds_accepted": 0, "angle_from_the_leaving_atom": 120}, {"atoms": "Ge6–O14", "group": "O(P)", "length_ang": 2.43, "bond_order": 0.18, "charge": -1.01, "hydrogen_bonds_accepted": 1, "angle_from_the_leaving_atom": 82}]}, {"point": "intermediate 1", "what": "an adduct", "molecules": "Ge₂H₈PO₁₁⁻ + H₃O⁺ + 5 H₂O", "free_energy_at_25_C_kJ_per_mol": {"ωB97M-V": 31.2, "PBE0-D3(BJ)": 28.9, "r²SCAN-D4": 22.0, "LC-ωPBE-D3(BJ)": 31.8, "ωB97M-V in C-PCM": 43.9}, "energy_without_thermal_terms_by_ωB97M-V_kJ_per_mol": -58.3, "centre": "Ge6", "centre's_charge": 1.73, "centre's_neighbours": [{"atoms": "Ge6–O5", "group": "O(Ge), which leaves", "length_ang": 1.799, "bond_order": 0.68, "charge": -0.91, "hydrogen_bonds_accepted": 1}, {"atoms": "Ge6–O7", "group": "OH", "length_ang": 1.803, "bond_order": 0.7, "charge": -0.84, "hydrogen_bonds_accepted": 1, "angle_from_the_leaving_atom": 120}, {"atoms": "Ge6–O8", "group": "OH", "length_ang": 1.872, "bond_order": 0.58, "charge": -0.82, "hydrogen_bonds_accepted": 1, "angle_from_the_leaving_atom": 89}, {"atoms": "Ge6–O9", "group": "OH", "length_ang": 1.787, "bond_order": 0.78, "charge": -0.86, "hydrogen_bonds_accepted": 0, "angle_from_the_leaving_atom": 122}, {"atoms": "Ge6–O14", "group": "O(P)", "length_ang": 2.047, "bond_order": 0.39, "charge": -0.97, "hydrogen_bonds_accepted": 1, "angle_from_the_leaving_atom": 87}]}, {"point": "saddle 2", "what": "Between the two ends of its descents, H34 moves from O17 to O5.", "unstable_mode_per_cm": "644i", "that_mode_mostly_changes": ["O17–H34", "O5–H34"], "free_energy_at_25_C_kJ_per_mol": {"ωB97M-V": 28.9, "PBE0-D3(BJ)": 24.6, "r²SCAN-D4": 12.8, "LC-ωPBE-D3(BJ)": 30.9, "ωB97M-V in C-PCM": 30.7}, "energy_without_thermal_terms_by_ωB97M-V_kJ_per_mol": -54.2, "note": "By ωB97M-V, with the thermal terms, it lies under a neighbouring minimum, and so is no barrier from that side.", "centre": "Ge6", "centre's_charge": 1.74, "centre's_neighbours": [{"atoms": "Ge6–O5", "group": "OH(Ge), which leaves", "length_ang": 1.958, "bond_order": 0.47, "charge": -0.85, "hydrogen_bonds_accepted": 0}, {"atoms": "Ge6–O7", "group": "OH", "length_ang": 1.801, "bond_order": 0.73, "charge": -0.83, "hydrogen_bonds_accepted": 1, "angle_from_the_leaving_atom": 87}, {"atoms": "Ge6–O8", "group": "OH", "length_ang": 1.803, "bond_order": 0.72, "charge": -0.84, "hydrogen_bonds_accepted": 1, "angle_from_the_leaving_atom": 86}, {"atoms": "Ge6–O9", "group": "OH", "length_ang": 1.863, "bond_order": 0.62, "charge": -0.85, "hydrogen_bonds_accepted": 1, "angle_from_the_leaving_atom": 176}, {"atoms": "Ge6–O10", "group": "O(P)", "length_ang": 1.834, "bond_order": 0.59, "charge": -0.95, "hydrogen_bonds_accepted": 0, "angle_from_the_leaving_atom": 88}], "other_changing_bonds": [{"atoms": "O5–H34", "length_ang": 1.201, "bond_order": 0.42}, {"atoms": "O17–H34", "length_ang": 1.219, "bond_order": 0.41}]}, {"point": "intermediate 2", "what": "an adduct", "molecules": "Ge₂H₉PO₁₁ + 6 H₂O", "free_energy_at_25_C_kJ_per_mol": {"ωB97M-V": 26.9, "PBE0-D3(BJ)": 26.4, "r²SCAN-D4": 17.5, "LC-ωPBE-D3(BJ)": 31.6, "ωB97M-V in C-PCM": 26.9}, "energy_without_thermal_terms_by_ωB97M-V_kJ_per_mol": -61.7, "centre": "Ge6", "centre's_charge": 1.75, "centre's_neighbours": [{"atoms": "Ge6–O5", "group": "OH(Ge), which leaves", "length_ang": 2.029, "bond_order": 0.39, "charge": -0.8, "hydrogen_bonds_accepted": 0}, {"atoms": "Ge6–O7", "group": "OH", "length_ang": 1.793, "bond_order": 0.74, "charge": -0.83, "hydrogen_bonds_accepted": 1, "angle_from_the_leaving_atom": 85}, {"atoms": "Ge6–O8", "group": "OH", "length_ang": 1.795, "bond_order": 0.73, "charge": -0.84, "hydrogen_bonds_accepted": 1, "angle_from_the_leaving_atom": 84}, {"atoms": "Ge6–O9", "group": "OH", "length_ang": 1.846, "bond_order": 0.64, "charge": -0.85, "hydrogen_bonds_accepted": 1, "angle_from_the_leaving_atom": 177}, {"atoms": "Ge6–O10", "group": "O(P)", "length_ang": 1.821, "bond_order": 0.61, "charge": -0.94, "hydrogen_bonds_accepted": 0, "angle_from_the_leaving_atom": 86}]}, {"point": "held point 1", "what": "No lower saddle was found for this part, in which Ge6–O5 breaks. In its place this is the structure relaxed with O5–Ge6 held apart, from which DFT falls to the bonded side when it's let go.", "force_left_on_that_bond_eV_per_ang": 0.04, "free_energy_at_25_C_kJ_per_mol": {"ωB97M-V": 29.9, "PBE0-D3(BJ)": 28.8, "r²SCAN-D4": 27.4, "LC-ωPBE-D3(BJ)": 33.7, "ωB97M-V in C-PCM": 39.1}, "energy_without_thermal_terms_by_ωB97M-V_kJ_per_mol": -47.4, "centre": "Ge6", "centre's_charge": 1.82, "centre's_neighbours": [{"atoms": "Ge6–O5", "group": "OH(Ge), which leaves", "length_ang": 3.459, "bond_order": 0, "charge": -0.89, "hydrogen_bonds_accepted": 0}, {"atoms": "Ge6–O7", "group": "OH", "length_ang": 1.76, "bond_order": 0.8, "charge": -0.82, "hydrogen_bonds_accepted": 1, "angle_from_the_leaving_atom": 65}, {"atoms": "Ge6–O8", "group": "OH", "length_ang": 1.768, "bond_order": 0.78, "charge": -0.82, "hydrogen_bonds_accepted": 1, "angle_from_the_leaving_atom": 73}, {"atoms": "Ge6–O9", "group": "OH", "length_ang": 1.774, "bond_order": 0.77, "charge": -0.83, "hydrogen_bonds_accepted": 1, "angle_from_the_leaving_atom": 178}, {"atoms": "Ge6–O10", "group": "O(P)", "length_ang": 1.785, "bond_order": 0.68, "charge": -0.93, "hydrogen_bonds_accepted": 0, "angle_from_the_leaving_atom": 71}]}, {"point": "the products' complex", "molecules": "GeH₅PO₇ + GeH₄O₄ + 6 H₂O", "free_energy_at_25_C_kJ_per_mol": {"ωB97M-V": 5.6, "PBE0-D3(BJ)": 0.2, "r²SCAN-D4": -2.7, "LC-ωPBE-D3(BJ)": 6.5, "ωB97M-V in C-PCM": 14.2}, "energy_without_thermal_terms_by_ωB97M-V_kJ_per_mol": -79.1, "centre": "Ge6", "centre's_charge": 1.79, "centre's_neighbours": [{"atoms": "Ge6–O5", "group": "OH(Ge), which leaves", "length_ang": 4.346, "bond_order": 0, "charge": -0.85, "hydrogen_bonds_accepted": 1}, {"atoms": "Ge6–O7", "group": "OH", "length_ang": 1.752, "bond_order": 0.85, "charge": -0.88, "hydrogen_bonds_accepted": 0}, {"atoms": "Ge6–O8", "group": "OH", "length_ang": 1.76, "bond_order": 0.81, "charge": -0.88, "hydrogen_bonds_accepted": 0}, {"atoms": "Ge6–O9", "group": "OH", "length_ang": 1.764, "bond_order": 0.79, "charge": -0.85, "hydrogen_bonds_accepted": 1}, {"atoms": "Ge6–O14", "group": "O(P)", "length_ang": 1.807, "bond_order": 0.62, "charge": -0.94, "hydrogen_bonds_accepted": 0}]}], "barrier": {"at_25_C_kJ_per_mol": {"ωB97M-V": 40.5, "PBE0-D3(BJ)": 37.3, "r²SCAN-D4": 32.9, "LC-ωPBE-D3(BJ)": 41.3, "ωB97M-V in C-PCM": 56.8}, "range_over_the_methods_kJ_per_mol": 23.9, "that_range_as_percent_of_ωB97M-V's_barrier": 59, "by_ωB97M-V_it_runs": "from the separate reactants to saddle 1", "its_parts_by_ωB97M-V_kJ_per_mol": {"energy_in_a_vacuum": 30.7, "the_continuum": -81.1, "zero_point_energy": 20.8, "thermal_enthalpy": -7.8, "minus_T_times_entropy": 77.9}, "the_same_rise_by_the_structures'_B3LYP-D4_kJ_per_mol": 7.5}, "rates": [{"celsius": 25, "barrier_by_ωB97M-V_kJ_per_mol": 40.5, "log10_of_the_rate_per_second_with_1_mol_per_L_of_etchant": {"ωB97M-V": 5.7, "PBE0-D3(BJ)": 6.3, "r²SCAN-D4": 7.0, "LC-ωPBE-D3(BJ)": 5.6, "ωB97M-V in C-PCM": 2.9}, "log10_of_the_dilute_rate_constant_from_the_separate_reactants_by_ωB97M-V_L_per_mol_s": 5.7}, {"celsius": 80, "barrier_by_ωB97M-V_kJ_per_mol": 54.9, "log10_of_the_rate_per_second_with_1_mol_per_L_of_etchant": {"ωB97M-V": 4.7, "PBE0-D3(BJ)": 5.2, "r²SCAN-D4": 5.9, "LC-ωPBE-D3(BJ)": 4.6, "ωB97M-V in C-PCM": 2.4}}, {"celsius": 160, "barrier_by_ωB97M-V_kJ_per_mol": 75.9, "log10_of_the_rate_per_second_with_1_mol_per_L_of_etchant": {"ωB97M-V": 3.8, "PBE0-D3(BJ)": 4.2, "r²SCAN-D4": 4.7, "LC-ωPBE-D3(BJ)": 3.7, "ωB97M-V in C-PCM": 1.8}}], "another_path": {"mechanism": "associative: the centre takes a new group, and the bond breaks afterwards", "points": ["the reactants' complex", {"point": "saddle 3", "what": "Between the two ends of its descents, Ge6–O14 forms.", "unstable_mode_per_cm": "63i", "that_mode_mostly_changes": ["Ge6–O14"], "free_energy_at_25_C_kJ_per_mol": {"ωB97M-V": 49.6, "PBE0-D3(BJ)": 42.9, "r²SCAN-D4": 39.8, "LC-ωPBE-D3(BJ)": 49.0, "ωB97M-V in C-PCM": 66.6}, "energy_without_thermal_terms_by_ωB97M-V_kJ_per_mol": -36.8, "centre": "Ge6", "centre's_charge": 1.78, "centre's_neighbours": [{"atoms": "Ge6–O5", "group": "O(Ge), which leaves", "length_ang": 1.752, "bond_order": 0.79, "charge": -0.92, "hydrogen_bonds_accepted": 0}, {"atoms": "Ge6–O7", "group": "OH", "length_ang": 1.774, "bond_order": 0.75, "charge": -0.81, "hydrogen_bonds_accepted": 2, "angle_from_the_leaving_atom": 116}, {"atoms": "Ge6–O8", "group": "OH₂", "length_ang": 1.84, "bond_order": 0.6, "charge": -0.71, "hydrogen_bonds_accepted": 0, "angle_from_the_leaving_atom": 100}, {"atoms": "Ge6–O9", "group": "OH", "length_ang": 1.756, "bond_order": 0.84, "charge": -0.85, "hydrogen_bonds_accepted": 0, "angle_from_the_leaving_atom": 119}, {"atoms": "Ge6–O14", "group": "O(P)", "length_ang": 2.742, "bond_order": 0.09, "charge": -1.03, "hydrogen_bonds_accepted": 2, "angle_from_the_leaving_atom": 84}]}, {"point": "intermediate 3", "what": "an adduct", "molecules": "Ge₂H₉PO₁₁ + 6 H₂O", "free_energy_at_25_C_kJ_per_mol": {"ωB97M-V": 18.7, "PBE0-D3(BJ)": 20.3, "r²SCAN-D4": 15.2, "LC-ωPBE-D3(BJ)": 21.8, "ωB97M-V in C-PCM": 27.5}, "energy_without_thermal_terms_by_ωB97M-V_kJ_per_mol": -69.9, "centre": "Ge6", "centre's_charge": 1.74, "centre's_neighbours": [{"atoms": "Ge6–O5", "group": "O(Ge), which leaves", "length_ang": 1.781, "bond_order": 0.73, "charge": -0.93, "hydrogen_bonds_accepted": 0}, {"atoms": "Ge6–O7", "group": "OH", "length_ang": 1.802, "bond_order": 0.69, "charge": -0.82, "hydrogen_bonds_accepted": 2, "angle_from_the_leaving_atom": 117}, {"atoms": "Ge6–O8", "group": "OH₂", "length_ang": 1.964, "bond_order": 0.45, "charge": -0.7, "hydrogen_bonds_accepted": 0, "angle_from_the_leaving_atom": 87}, {"atoms": "Ge6–O9", "group": "OH", "length_ang": 1.779, "bond_order": 0.79, "charge": -0.85, "hydrogen_bonds_accepted": 0, "angle_from_the_leaving_atom": 125}, {"atoms": "Ge6–O14", "group": "O(P)", "length_ang": 1.965, "bond_order": 0.45, "charge": -0.95, "hydrogen_bonds_accepted": 1, "angle_from_the_leaving_atom": 92}]}, {"point": "saddle 4", "what": "Between the two ends of its descents, H36 moves from O8 to O18.", "unstable_mode_per_cm": "554i", "that_mode_mostly_changes": ["O18–H36", "O8–H36"], "free_energy_at_25_C_kJ_per_mol": {"ωB97M-V": 23.5, "PBE0-D3(BJ)": 20.9, "r²SCAN-D4": 13.7, "LC-ωPBE-D3(BJ)": 23.3, "ωB97M-V in C-PCM": 35.2}, "energy_without_thermal_terms_by_ωB97M-V_kJ_per_mol": -57.3, "note": "By ωB97M-V, with the thermal terms, it lies under a neighbouring minimum, and so is no barrier from that side.", "centre": "Ge6", "centre's_charge": 1.74, "centre's_neighbours": [{"atoms": "Ge6–O5", "group": "O(Ge), which leaves", "length_ang": 1.793, "bond_order": 0.69, "charge": -0.91, "hydrogen_bonds_accepted": 1}, {"atoms": "Ge6–O7", "group": "OH", "length_ang": 1.798, "bond_order": 0.72, "charge": -0.84, "hydrogen_bonds_accepted": 1, "angle_from_the_leaving_atom": 120}, {"atoms": "Ge6–O8", "group": "OH₂", "length_ang": 1.92, "bond_order": 0.5, "charge": -0.76, "hydrogen_bonds_accepted": 0, "angle_from_the_leaving_atom": 87}, {"atoms": "Ge6–O9", "group": "OH", "length_ang": 1.782, "bond_order": 0.78, "charge": -0.86, "hydrogen_bonds_accepted": 0, "angle_from_the_leaving_atom": 122}, {"atoms": "Ge6–O14", "group": "O(P)", "length_ang": 1.997, "bond_order": 0.43, "charge": -0.96, "hydrogen_bonds_accepted": 1, "angle_from_the_leaving_atom": 89}], "other_changing_bonds": [{"atoms": "O8–H36", "length_ang": 1.203, "bond_order": 0.42}, {"atoms": "O18–H36", "length_ang": 1.208, "bond_order": 0.42}]}, "intermediate 1", "saddle 2", "intermediate 2", "held point 1", "the products' complex"], "barrier_at_25_C_kJ_per_mol": {"ωB97M-V": 49.6, "PBE0-D3(BJ)": 42.9, "r²SCAN-D4": 39.8, "LC-ωPBE-D3(BJ)": 49.0, "ωB97M-V in C-PCM": 66.6}}, "net_reaction": {"about": "That bond's reaction with the neutral reagent, between separate molecules in the continuum with no explicit water, each at 1 mol/L but for water, which is pure. Against eight measured equilibria, ωB97M-V's net reactions are 28 kJ/mol (109%) too favourable for the four in which HF replaces a borate's OH, and 6 (47%) off on average for the rest.", "smiles": "O=P(O)(O)O + [OH][Ge]([OH])([OH])[O][Ge]([OH])([OH])[OH] >> O=P(O)(O)[O][Ge]([OH])([OH])[OH] + [OH][Ge]([OH])([OH])[OH]", "free_energy_at_25_C_kJ_per_mol": {"ωB97M-V": -1.2, "PBE0-D3(BJ)": -1.5, "r²SCAN-D4": -0.5, "LC-ωPBE-D3(BJ)": -1.7, "CCSD(T)": -0.3, "ωB97M-V in C-PCM": 4.0}, "energy_without_thermal_terms_by_ωB97M-V_kJ_per_mol": -1.3}, "other_saddles_or_held_points": {"about": "These are the structures' own B3LYP-D4 energies, with no thermal terms, above the reactants' complex. None is on the paths above.", "list": [{"between": ["intermediate 3", "an adduct"], "is_a_saddle": true, "energy_kJ_per_mol": 36.8, "changing_bonds_ang": ["O–H 1.24", "O–H 1.19"]}, {"between": ["intermediate 2", "an adduct"], "is_a_saddle": true, "energy_kJ_per_mol": 37.6, "changing_bonds_ang": ["O–H 1.21", "O–H 1.52", "O–H 1.20", "O–H 1.03"]}, {"between": ["the products' complex", "intermediate 1"], "is_a_saddle": true, "energy_kJ_per_mol": 38.3, "changing_bonds_ang": ["O–Ge 2.03", "O–H 1.19", "O–H 1.23"]}, {"between": ["the products' complex", "an adduct"], "is_a_saddle": true, "energy_kJ_per_mol": 38.5, "changing_bonds_ang": ["O–Ge 2.15", "O–H 1.25", "O–H 1.17"]}]}, "starts_in_the_search": 9813, "doubts": ["Some of these results are doubtful; see the notes after them."], "series": ["Ge–OGe(OH)₃, with OH or F on the centre, in which what changes is the number of F groups on the centre", "Ge(OH)₃ bound to a bridge or a halogen, in which what changes is the group that leaves", "M(OH)₃–OM(OH)₃, in which what changes is the element M", "Ge(OH)₃–OGe(OH)₃ with each etchant"], "structures_ang": {"the separate cluster": ["O -1.713 0.677 0.645", "Ge -0.489 -0.357 1.429", "O 0.066 0.239 2.997", "O -1.063 -1.975 1.843", "O 0.837 -0.387 0.258", "Ge 0.955 0.186 -1.424", "O 2.352 1.255 -1.607", "O -0.570 0.955 -1.904", "O 1.410 -1.136 -2.508", "H -2.595 0.633 1.051", "H 0.411 1.146 2.950", "H -1.401 -2.460 1.071", "H 2.268 2.072 -1.087", "H -1.192 0.974 -1.143", "H 0.725 -1.821 -2.571"], "the reactants' complex": ["O -2.279 1.048 0.300", "Ge -1.456 -0.221 1.202", "O -2.175 -1.827 1.101", "O -1.496 0.130 2.939", "O 0.251 -0.214 0.663", "Ge 1.413 -1.510 0.332", "O 2.941 -0.590 0.229", "O 1.410 -2.751 1.578", "O 1.052 -2.310 -1.207", "O -1.104 0.950 -4.453", "P -0.842 0.305 -3.009", "O -2.028 -0.734 -2.868", "O -1.039 1.453 -2.043", "O 0.493 -0.392 -2.974", "O 1.167 2.310 1.320", "O -0.833 2.786 3.214", "O 2.637 1.040 -2.054", "O -1.606 -2.850 -1.357", "O 0.977 2.768 -1.188", "O 0.482 -1.662 3.890", "H -1.847 1.200 -0.587", "H -2.045 -2.250 0.215", "H -1.274 1.079 3.118", "H 3.720 -1.169 0.172", "H 1.079 -2.384 2.445", "H 0.890 -1.620 -1.915", "H -0.981 0.331 -5.192", "H -1.858 -1.551 -2.305", "H 1.929 0.490 -2.474", "H 0.980 1.352 1.203", "H 0.473 2.613 1.947", "H -1.570 3.379 2.994", "H -0.517 3.086 4.081", "H 2.892 0.521 -1.259", "H 1.734 2.144 -1.526", "H -1.903 -3.715 -1.680", "H -0.619 -2.885 -1.301", "H 0.128 2.291 -1.518", "H 0.997 2.686 -0.162", "H -0.224 -1.014 3.665", "H 0.050 -2.312 4.466"], "saddle 1": ["O 1.922 1.971 -0.193", "Ge 1.334 0.590 0.774", "O 1.559 0.936 2.478", "O 2.327 -0.786 0.266", "O -0.390 0.388 0.391", "Ge -1.388 -0.973 -0.166", "O -0.602 -2.249 -1.128", "O -2.279 0.010 -1.419", "O -2.779 -1.493 0.798", "O 0.214 -4.168 0.489", "P 0.462 -3.348 1.840", "O 0.245 -4.247 3.007", "O 2.009 -2.937 1.822", "O -0.367 -2.072 1.746", "O -1.210 3.907 -1.005", "O -0.401 -0.330 3.780", "O -1.781 2.618 1.291", "O -1.149 1.951 -2.630", "O 1.622 -1.285 -2.291", "O 1.375 1.383 -2.801", "H 1.481 2.807 0.037", "H 0.856 0.498 3.040", "H 2.163 -1.033 -0.684", "H 0.185 -1.904 -1.633", "H -2.887 -0.515 -1.964", "H -2.431 -2.009 1.548", "H -0.073 -3.547 -0.241", "H -1.198 2.761 -1.985", "H 2.192 -2.158 1.226", "H -1.447 3.523 -0.117", "H -1.900 4.557 -1.207", "H -0.128 -0.781 4.593", "H -0.444 -1.042 3.088", "H -1.332 1.778 1.047", "H -1.306 2.935 2.075", "H -1.598 1.154 -2.162", "H -0.164 1.728 -2.751", "H 2.147 -1.802 -2.920", "H 1.569 -0.364 -2.645", "H 1.890 1.852 -3.476", "H 1.702 1.697 -1.921"], "intermediate 1": ["O 1.998 1.990 -0.183", "Ge 1.394 0.608 0.773", "O 1.643 0.928 2.482", "O 2.372 -0.778 0.251", "O -0.324 0.407 0.392", "Ge -1.296 -1.050 -0.021", "O -0.616 -2.285 -1.146", "O -2.178 -0.038 -1.326", "O -2.837 -1.433 0.797", "O 0.193 -4.158 0.448", "P 0.409 -3.289 1.760", "O 0.087 -4.078 2.974", "O 1.947 -2.889 1.801", "O -0.392 -1.982 1.561", "O -1.289 3.874 -0.999", "O -0.402 -0.295 3.744", "O -1.771 2.568 1.312", "O -1.145 1.860 -2.578", "O 1.623 -1.271 -2.295", "O 1.413 1.402 -2.790", "H 1.581 2.833 0.067", "H 0.925 0.509 3.035", "H 2.184 -1.024 -0.697", "H 0.151 -1.921 -1.660", "H -2.800 -0.560 -1.854", "H -2.661 -1.977 1.582", "H -0.085 -3.560 -0.316", "H -1.223 2.682 -1.965", "H 2.175 -2.127 1.192", "H -1.500 3.489 -0.106", "H -2.020 4.476 -1.208", "H -0.161 -0.805 4.533", "H -0.491 -0.965 3.026", "H -1.285 1.752 1.052", "H -1.298 2.902 2.089", "H -1.562 1.040 -2.063", "H -0.158 1.684 -2.711", "H 2.160 -1.780 -2.920", "H 1.583 -0.346 -2.640", "H 1.904 1.880 -3.476", "H 1.750 1.726 -1.918"], "saddle 2": ["O 0.865 -3.643 -1.016", "Ge -0.028 -2.565 0.058", "O 0.934 -2.238 1.526", "O -1.541 -3.386 0.424", "O -0.357 -0.995 -0.751", "Ge 0.935 0.178 -1.637", "O -0.343 0.489 -2.868", "O 2.016 -1.263 -1.709", "O 2.169 1.359 -2.381", "O 0.854 1.257 -0.156", "P 1.505 1.241 1.261", "O 2.381 -0.062 1.381", "O 0.482 1.380 2.339", "O 2.534 2.413 1.319", "O 3.947 2.565 -0.805", "O -1.991 2.119 1.526", "O -2.407 0.103 -0.085", "O -0.598 -1.019 3.308", "O -3.056 0.702 -2.561", "O -2.972 -1.660 1.969", "H 1.504 -3.079 -1.502", "H 0.348 -1.874 2.262", "H -2.117 -2.853 1.031", "H 3.345 2.087 -1.445", "H 2.913 -1.018 -1.985", "H 2.497 1.055 -3.241", "H -2.089 0.663 -2.766", "H 1.867 -0.933 1.418", "H -1.076 1.929 1.857", "H 4.747 2.020 -0.745", "H 3.149 2.491 0.494", "H -2.237 0.926 0.478", "H -1.931 2.983 1.091", "H -1.360 -0.439 -0.395", "H -2.808 0.397 -0.956", "H -0.317 -0.123 3.015", "H -1.495 -1.157 2.932", "H -3.061 -0.996 1.251", "H -3.320 1.618 -2.742", "H -3.865 -1.819 2.311", "H -0.023 1.148 -3.505"], "intermediate 2": ["O 0.874 -3.639 -1.029", "Ge -0.030 -2.608 0.072", "O 0.921 -2.258 1.533", "O -1.555 -3.408 0.412", "O -0.346 -1.023 -0.759", "Ge 0.976 0.218 -1.670", "O -0.343 0.493 -2.853", "O 2.007 -1.251 -1.722", "O 2.200 1.390 -2.404", "O 0.856 1.247 -0.172", "P 1.499 1.221 1.253", "O 2.374 -0.082 1.364", "O 0.466 1.351 2.320", "O 2.526 2.393 1.321", "O 3.968 2.571 -0.779", "O -1.977 2.295 1.578", "O -2.472 0.156 0.024", "O -0.611 -1.042 3.296", "O -3.093 0.595 -2.569", "O -2.963 -1.674 1.930", "H 1.500 -3.054 -1.510", "H 0.332 -1.888 2.268", "H -2.133 -2.865 1.013", "H 3.378 2.109 -1.437", "H 2.914 -1.035 -1.992", "H 2.533 1.089 -3.264", "H -2.121 0.580 -2.736", "H 1.860 -0.952 1.410", "H -1.072 2.035 1.878", "H 4.766 2.024 -0.715", "H 3.150 2.478 0.503", "H -2.307 1.003 0.519", "H -1.857 3.139 1.116", "H -1.188 -0.531 -0.415", "H -2.873 0.395 -0.848", "H -0.336 -0.145 3.000", "H -1.508 -1.188 2.920", "H -3.000 -0.976 1.230", "H -3.381 1.482 -2.834", "H -3.870 -1.809 2.241", "H -0.065 1.165 -3.497"], "held point 1": ["O 1.334 -3.115 -0.749", "Ge -0.092 -2.517 0.099", "O 0.456 -1.759 1.627", "O -1.123 -3.913 0.470", "O -0.890 -1.356 -0.961", "Ge 1.574 0.801 -2.072", "O 0.085 0.829 -3.010", "O 2.302 -0.806 -1.977", "O 2.856 1.862 -2.689", "O 0.977 1.381 -0.493", "P 1.553 1.565 0.972", "O 2.113 0.174 1.417", "O 0.503 2.146 1.843", "O 2.798 2.501 0.905", "O 4.759 1.925 -0.647", "O -1.986 1.272 2.322", "O -2.950 0.061 0.053", "O -1.678 -1.334 3.145", "O -2.476 1.653 -2.144", "O -3.393 -2.458 1.212", "H 1.754 -2.363 -1.227", "H -0.316 -1.584 2.251", "H -2.013 -3.577 0.732", "H 4.272 1.874 -1.499", "H 3.272 -0.769 -1.900", "H 2.566 2.782 -2.815", "H -1.572 1.398 -2.430", "H 1.430 -0.587 1.511", "H -1.075 1.626 2.151", "H 5.132 1.040 -0.509", "H 3.592 2.221 0.319", "H -2.643 0.563 0.845", "H -2.468 1.971 2.789", "H -1.626 -0.853 -0.519", "H -2.887 0.688 -0.707", "H -2.352 -1.795 2.598", "H -1.839 -0.378 2.967", "H -3.423 -1.631 0.683", "H -2.416 2.600 -1.946", "H -4.314 -2.737 1.327", "H 0.206 0.600 -3.947"], "the products' complex": ["O 2.337 1.780 1.090", "Ge 1.230 2.686 0.025", "O -0.197 2.965 1.020", "O 2.124 4.175 -0.350", "O 0.896 1.867 -1.513", "Ge 1.007 -1.509 1.221", "O 0.261 -2.875 2.025", "O 2.290 -2.006 0.124", "O 1.490 -0.387 2.494", "O -2.624 -1.089 0.009", "P -1.322 -0.768 -0.789", "O -1.401 0.443 -1.663", "O -1.077 -2.102 -1.566", "O -0.173 -0.546 0.248", "O -0.803 1.257 3.121", "O 0.802 -2.067 -3.253", "O -3.089 0.620 1.870", "O 2.456 -0.331 -2.003", "O -2.530 2.524 -0.164", "O -0.819 -4.407 0.086", "H 3.220 1.654 0.704", "H -1.068 2.855 0.528", "H 1.693 4.702 -1.043", "H -0.117 -3.518 1.361", "H 2.404 -1.368 -0.631", "H 1.865 0.431 2.074", "H -2.840 -0.438 0.770", "H 0.025 1.387 -1.546", "H -0.323 -2.083 -2.285", "H -0.105 0.574 3.066", "H -0.528 1.914 2.440", "H 1.454 -1.409 -2.894", "H 0.519 -1.715 -4.111", "H -2.266 0.785 2.413", "H -3.810 0.444 2.494", "H 1.968 0.516 -1.846", "H 3.322 -0.085 -2.363", "H -2.226 1.858 -0.819", "H -2.924 1.977 0.548", "H -0.938 -3.694 -0.576", "H -0.183 -5.018 -0.317"], "saddle 3": ["O 2.205 2.844 0.213", "Ge 1.613 1.488 1.210", "O 1.866 1.856 2.902", "O 2.560 0.077 0.708", "O -0.119 1.292 0.851", "Ge -1.165 0.007 0.281", "O -0.388 -1.260 -0.687", "O -2.225 0.964 -0.879", "O -2.417 -0.618 1.342", "O 0.461 -3.288 0.871", "P 0.771 -2.605 2.291", "O 0.683 -3.653 3.346", "O 2.297 -2.124 2.212", "O -0.112 -1.375 2.402", "O -2.271 -2.647 -2.207", "O 0.178 0.410 4.352", "O -3.791 -0.429 -2.252", "O -1.148 2.647 -2.383", "O 1.817 -0.389 -1.849", "O 1.522 2.247 -2.385", "H 1.859 3.706 0.502", "H 1.252 1.333 3.501", "H 2.389 -0.162 -0.242", "H 0.418 -0.940 -1.193", "H -2.911 0.400 -1.447", "H -1.931 -1.136 2.022", "H 0.160 -2.617 0.205", "H -1.306 3.548 -2.059", "H 2.424 -1.311 1.649", "H -1.521 -2.233 -1.725", "H -1.909 -2.910 -3.067", "H 0.592 -0.020 5.115", "H 0.054 -0.314 3.678", "H -4.627 -0.601 -1.790", "H -3.316 -1.305 -2.294", "H -1.750 1.676 -1.498", "H -0.159 2.539 -2.406", "H 2.300 -0.914 -2.505", "H 1.751 0.536 -2.201", "H 2.043 2.697 -3.068", "H 1.851 2.584 -1.517"], "intermediate 3": ["O 2.241 2.920 0.334", "Ge 1.652 1.510 1.255", "O 1.917 1.790 2.968", "O 2.649 0.149 0.689", "O -0.056 1.288 0.846", "Ge -1.005 -0.189 0.550", "O -0.409 -1.288 -0.749", "O -2.108 0.883 -0.671", "O -2.541 -0.593 1.351", "O 0.519 -3.267 0.704", "P 0.771 -2.479 2.059", "O 0.471 -3.334 3.230", "O 2.300 -2.063 2.084", "O -0.042 -1.159 1.962", "O -2.330 -2.604 -2.224", "O 0.025 0.387 4.285", "O -3.975 -0.473 -1.888", "O -0.979 2.233 -2.581", "O 1.832 -0.307 -1.847", "O 1.724 2.357 -2.315", "H 1.859 3.761 0.638", "H 1.254 1.300 3.531", "H 2.440 -0.082 -0.257", "H 0.372 -0.905 -1.237", "H -2.862 0.373 -1.119", "H -2.372 -1.180 2.105", "H 0.200 -2.648 -0.016", "H -1.337 3.133 -2.603", "H 2.503 -1.244 1.540", "H -1.578 -2.167 -1.758", "H -2.025 -2.738 -3.134", "H 0.355 -0.157 5.016", "H -0.090 -0.239 3.536", "H -4.702 -0.723 -1.297", "H -3.476 -1.313 -2.064", "H -1.622 1.404 -1.392", "H 0.002 2.342 -2.498", "H 2.338 -0.829 -2.487", "H 1.831 0.629 -2.173", "H 2.274 2.835 -2.954", "H 1.979 2.688 -1.420"], "saddle 4": ["O 1.978 2.018 -0.206", "Ge 1.389 0.643 0.766", "O 1.631 0.978 2.473", "O 2.368 -0.749 0.261", "O -0.331 0.417 0.394", "Ge -1.275 -1.057 0.004", "O -0.620 -2.256 -1.165", "O -2.183 -0.012 -1.327", "O -2.853 -1.403 0.757", "O 0.206 -4.145 0.417", "P 0.406 -3.288 1.738", "O 0.079 -4.087 2.943", "O 1.935 -2.866 1.794", "O -0.413 -1.986 1.547", "O -1.233 3.887 -0.944", "O -0.383 -0.284 3.744", "O -1.803 2.552 1.358", "O -1.170 1.796 -2.559", "O 1.637 -1.278 -2.280", "O 1.458 1.365 -2.828", "H 1.530 2.853 0.013", "H 0.924 0.542 3.027", "H 2.188 -1.004 -0.687", "H 0.160 -1.893 -1.665", "H -2.767 -0.525 -1.907", "H -2.723 -1.962 1.540", "H -0.076 -3.549 -0.346", "H -1.216 2.612 -1.973", "H 2.162 -2.095 1.193", "H -1.474 3.500 -0.062", "H -1.930 4.529 -1.146", "H -0.131 -0.793 4.529", "H -0.485 -0.954 3.030", "H -1.310 1.744 1.087", "H -1.345 2.867 2.152", "H -1.647 0.870 -1.946", "H -0.201 1.630 -2.721", "H 2.173 -1.807 -2.890", "H 1.613 -0.357 -2.642", "H 1.956 1.836 -3.514", "H 1.775 1.713 -1.959"]}, "notes_on_the_results": {"doubts": ["The structures' own method gives a barrier 33 kJ/mol lower, so ωB97M-V's own saddle may lie elsewhere."]}, "run_times": ["search by a learned potential (OrbMol-v2) plus a model of solvation (41 atoms): 1,200 s on 32 vCPUs (AMD EPYC).", "convergence of saddles, with the descents to their ends, by B3LYP-D4 in C-PCM water, in PySCF, 9 runs (41 atoms): 952 to 3,158 s each on 32 vCPUs (AMD EPYC, Intel Xeon).", "relaxation of the lowest candidates by B3LYP-D4 in C-PCM water, in PySCF, 7 runs (41 atoms): 95 to 1,853 s each on 32 vCPUs (AMD EPYC, Intel Xeon).", "vibrations by B3LYP-D4 in C-PCM water, in PySCF, 20 runs (41 atoms): 1,600 to 2,948 s each on 32 vCPUs (AMD EPYC, Intel Xeon).", "def2-TZVPD single points in PySCF, in four functionals in SMD water, and in ωB97M-V also in C-PCM and a vacuum, 15 runs (41 atoms): 1,268 to 1,796 s each on 16 vCPUs (AMD EPYC, Intel Xeon).", "search by a learned potential (OrbMol-v2) plus a model of solvation, 5 runs (14 to 26 atoms): 130 to 1,265 s each on 16 vCPUs (AMD EPYC).", "relaxation of the lowest candidates by B3LYP-D4 in C-PCM water, in PySCF, 4 runs (14 to 26 atoms): 247 to 778 s each on 8 vCPUs (AMD EPYC, Intel Xeon).", "vibrations by B3LYP-D4 in C-PCM water, in PySCF, 4 runs (14 to 26 atoms): 235 to 778 s each on 16 vCPUs (AMD EPYC, Intel Xeon).", "def2-TZVPD single points in PySCF, in four functionals in SMD water, and in ωB97M-V also in C-PCM and a vacuum, 6 runs (8 to 26 atoms): 103 to 909 s each on 4 vCPUs (AMD EPYC).", "search by a learned potential (OrbMol-v2) plus a model of solvation, 2 runs (8 to 9 atoms): 161 to 198 s each on 4 vCPUs (AMD EPYC, Intel Xeon).", "relaxation of the lowest candidates by B3LYP-D4 in C-PCM water, in PySCF, 2 runs (8 to 9 atoms): 66 to 86 s each on 4 vCPUs (AMD EPYC, Intel Xeon).", "vibrations by B3LYP-D4 in C-PCM water, in PySCF, 2 runs (8 to 9 atoms): 79 to 126 s each on 4 vCPUs (AMD EPYC)."]}